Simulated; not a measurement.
{"material": "amorphous Si₃₈Ge₃₁Se₃₁", "nominal_atomic_percent": {"Ge": 31.0, "Se": 31.0, "Si": 38.0}, "how_its_cells_were_made": "A learned potential (a NEP) cooled 6 melts of about 100 atoms (starting temperature 1200 K) at 0.7 K/ps, under 0.3 GPa, and another, PET-MAD, annealed them. VASP, in r²SCAN+rVV10 without spin, then relaxed each glass's atoms and volume at 0 K. The melts were cooled under a load, which was chosen to bring six trial glasses near their measured densities. So fast a quench leaves more disorder than a real glass has, and the composition may really crystallise or unmix.", "cell": "Number 3 of 6. One cell's values scatter about the glass's.", "atoms_in_the_cell": {"Ge": 31, "Se": 31, "Si": 38}, "structure": {"method": "A learned potential's quench, last relaxed in r²SCAN+rVV10 by our DFT code.", "cubic_cell_side_angstrom": 13.417, "positions_angstrom": {"Ge": [[8.05, 9.34, 0.82], [2.21, 8.88, 6.26], [5.83, 11.69, 6.27], [5.56, 3.83, 5.84], [2.22, 2.49, 4.58], [9.5, 2.5, 1.16], [10.31, 4.2, 7.71], [6.44, 8.89, 4.28], [10.03, 9.53, 4.9], [7.31, 3.43, 2.19], [3.44, 9.96, 8.21], [9.02, 8.07, 6.67], [6.77, 1.72, 9.13], [5.17, 6.09, 6.77], [13.02, 12.95, 2.9], [0.4, 11.19, 10.34], [5.63, 7.37, 2.64], [11.7, 0.14, 5.05], [4.98, 2.17, 7.56], [12.38, 4.15, 9.33], [11.04, 0.77, 10.96], [0.82, 12.4, 6.85], [5.85, 9.85, 7.84], [9.66, 2.85, 11.92], [2.55, 2.68, 11.35], [12.35, 12.25, 12.37], [10.11, 11.76, 5.84], [10.6, 11.33, 8.18], [8.43, 6.98, 0.28], [2.8, 2.41, 8.59], [8.02, 6.65, 11.25]], "Se": [[11.84, 6.2, 4.82], [5.54, 9.56, 0.96], [3.43, 7.0, 13.09], [9.43, 9.19, 8.87], [10.82, 4.41, 1.95], [3.0, 6.61, 5.55], [0.45, 5.68, 1.61], [2.05, 10.41, 0.32], [2.25, 12.76, 10.3], [0.54, 4.77, 7.29], [6.44, 4.7, 11.75], [12.25, 7.4, 8.31], [8.9, 12.98, 0.81], [0.5, 2.56, 2.91], [10.88, 4.98, 11.71], [3.54, 3.56, 0.67], [12.7, 1.6, 9.24], [8.31, 6.0, 4.26], [5.93, 13.34, 10.54], [1.91, 9.08, 10.08], [11.61, 10.92, 2.2], [6.27, 8.5, 11.01], [2.65, 0.05, 0.98], [7.45, 0.46, 4.04], [13.16, 7.93, 12.14], [0.39, 2.19, 12.66], [1.54, 4.94, 10.87], [10.63, 2.16, 4.38], [8.13, 4.86, 8.59], [10.68, 10.38, 12.01], [4.08, 6.35, 8.87]], "Si": [[12.82, 9.04, 2.51], [12.49, 7.34, 0.85], [6.62, 8.03, 6.48], [7.94, 12.75, 6.01], [5.57, 11.63, 2.29], [8.41, 9.88, 3.2], [1.37, 12.19, 4.52], [7.81, 12.08, 2.64], [1.93, 8.57, 12.4], [9.57, 13.13, 9.39], [10.59, 6.01, 0.39], [4.93, 10.67, 4.3], [7.67, 3.78, 4.67], [13.24, 8.85, 6.81], [7.38, 5.86, 2.08], [8.7, 11.2, 12.75], [9.29, 2.74, 6.13], [2.62, 10.21, 4.25], [2.8, 12.34, 8.12], [4.08, 3.84, 3.96], [4.34, 0.3, 2.5], [4.33, 0.05, 6.67], [1.26, 2.61, 6.74], [1.74, 2.13, 1.04], [12.14, 8.45, 4.7], [3.18, 0.29, 4.59], [8.49, 0.95, 7.63], [7.32, 9.97, 9.67], [2.44, 4.73, 8.82], [12.99, 0.99, 6.95], [3.73, 6.12, 3.34], [7.84, 12.04, 10.65], [5.03, 2.61, 2.21], [2.3, 6.95, 1.71], [1.74, 9.18, 2.28], [10.75, 6.37, 6.82], [7.78, 3.47, 10.41], [12.95, 10.83, 8.06]]}}, "density": {"method": "The volume that VASP's r²SCAN+rVV10 gave after the learned potential's quench.", "known_error": "It was about 4% under the measured density in 32 chalcogenide glasses and films.", "g_per_cm3": 3.96}, "thermal_conductivity": {"method": "Calculated by the harmonic theory of Allen and Feldman, in r²SCAN+rVV10 without spin, by our plane-wave PAW DFT code. That relaxed the cell's atoms again at its volume, to 0.003 eV/Å, and found its force constants by perturbation theory, at 300 eV and Γ. They were interpolated to 4×4×4 wavevectors, with the long-ranged forces of the Born charges. A mode's diffusivity sums its couplings to the others by the heat flux, and we gave that sum's delta function a Gaussian's standard deviation of 0.6 meV, which is four spacings of the lower half of the modes. The modes have Bose–Einstein statistics, and the structure is frozen at every temperature. Anharmonicity, the long free paths of sound waves, any electrons' heat and a film's interfaces are left out.", "known_error": "It usually reads low, and it failed its check on changes. For about 35 chalcogenide glasses and films at room temperature, it gave a median of about 0.75 of the measured value, and 0.6 to 1.15 for eight in ten. Most bulk selenides read about 0.7, as did Ge₂Sb₂Te₅, the best-measured film, while one laboratory's films and two Te-rich glasses mostly read high. It followed the changes among bulk Ge–Ga–Se glasses, but among like tellurides it did worse than assuming none. Other temperatures are unchecked, and many such glasses soften or crystallise below 600 K.", "at_300_k_w_per_m_k": 0.268, "along_x_y_and_z_at_300_k_w_per_m_k": [0.268, 0.28, 0.254], "by_temperature_w_per_m_k": {"100 K": 0.218, "150 K": 0.245, "200 K": 0.257, "250 K": 0.264, "300 K": 0.268, "400 K": 0.272, "500 K": 0.274, "600 K": 0.275}}, "dielectric_response": {"method": "Perturbation theory in r²SCAN+rVV10 by our DFT code, on one shifted k-point, with the ions' part from the harmonic modes at Γ. One soft mode can dominate that part in a cell.", "known_error": "These weren't checked against measurements, and defect levels in a quenched cell's gap can inflate them. In 99 chalcogenide cells the electronic constant was a median 6% above that of a method in VASP, and the static one 9%. In this cell, the program warned that the k-points may be too few for this response.", "electronic_dielectric_constant": 12.8, "static_dielectric_constant": 16.5, "mean_born_charges_e": {"Ge": 0.74, "Se": -1.8, "Si": 0.87}}, "run_times": ["r²SCAN+rVV10 relaxation, perturbation theory with a field and Allen–Feldman sums in our DFT code (100 atoms): 673 s on 16 vCPUs (AMD EPYC)."]}